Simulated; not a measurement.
{"formula": "LiFeGeO4", "space_group": "Imma", "property": "band gap", "method": {"name": "HSE06, without phonons or spin–orbit coupling", "program": "dft", "known_error": "In our tests on 44 magnetic insulators of 3d metals, HSE06 missed the measured gap, mostly an edge of absorption, by 0.7 eV on average, and was usually too wide."}, "notes": ["Whether the gap is direct is judged in the zone of the magnetic cell, which is twice as large as the crystal's primitive cell and folds its bands.", "Excitations within a partly filled d shell can absorb light far below this gap.", "The remaining notes are on the crystal's structure and ground state.", "r²SCAN+U can choose the wrong magnetic order, or give one to a crystal that really has none."], "values": {"band_gap_eV": 2.93, "gap_type": "indirect, but nearly direct", "least_direct_gap_eV": 2.95, "sizes_of_the_largest_moments_within_atomic_spheres_μB": {"Fe": 4.05, "O": 0.2}}, "structure": {"cell": {"a": 5.763, "b": 5.929, "c": 8.34}, "sites": [["Li", "4e", 0, 0.25, 0.6163], ["Fe", "4a", 0, 0, 0], ["Ge", "4c", 0.25, 0.25, 0.25], ["O", "8h", 0, 0.0328, 0.2452], ["O", "8i", 0.2348, 0.25, 0.0243]], "relaxed_in": "r²SCAN+U (U = 2.5 eV on Fe)", "starting_structure": "a calculated one, made by putting other elements into a structure from the Materials Project or the Crystallography Open Database and relaxing it with the learned potential PET-OMat"}, "ground_state": {"method": "r²SCAN+U", "program": "dft", "energy_above_hull_meV_per_atom": 20, "band_gap_eV": 1.94, "magnetic_order": "antiferromagnetic"}, "run_times": {"this_property": ["HSE06 single point with band energies (28 atoms, 24 k-points, bands at 3 k-points, spin-polarised): 41 s on 16 vCPUs (Intel Xeon 6975P-C)."]}}